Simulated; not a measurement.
{"formula": "InGa3As4", "space_group": "P-43m", "property": "point defect", "of": {"defect": "Mg on Ga's site"}, "method": {"name": "r²SCAN+rVV10 supercell at one k-point, searched from several starting structures in PBEsol, corrected for its size, and set against HSE06's band edges", "program": "VASP 6.6.1, with our DFT code for the band edges and the permittivity, and pydefect 0.10.1 for the correction", "known_error": "Twenty-four acceptors' levels were 0.26 eV from measured ones on average, and mostly too deep; formation energies were 0.5 eV off for Schottky and Frenkel pairs, nearly all in halides, and a like calculation of neutral oxygen vacancies was 0.8 eV off."}, "notes": ["Charges from +1 to −1 were calculated, in a supercell of 48 atoms whose images lie 10.0 Å apart. There, at one mean-value k-point, away from Γ, VASP relaxed six defect structures with PBEsol, and then, with r²SCAN+rVV10, the best at each charge that the defect held. A relaxation stops, often at its first step in the second functional, once it is predicted to gain under 4 meV more in the first or 8 meV in the second, and that gain is counted. One that runs out of steps may have up to 50 meV left. The size correction (after Kumagai and Oba) uses a static permittivity of 14.3.", "Only the nearest neighbours are listed, so longer bonds may be left out."], "caution": "The crystal's structure or ground state is in some doubt; see the notes after the results.", "structure": {"cell": {"a": 5.757}, "sites": [["In", "1a", 0, 0, 0], ["Ga", "3c", 0, 0.5, 0.5], ["As", "4e", 0.2596, 0.2596, 0.2596]], "relaxed_in": "r²SCAN+rVV10", "starting_structure": "an ordered model of a disordered alloy, made by putting other elements into a structure from the Materials Project or the Crystallography Open Database and relaxing it with the learned potential PET-OMat"}, "values": {"host_band_gap_eV": 1.0, "stable_charges": [0, -1], "transition_levels": [{"charges": "0/-1", "above_valence_band_eV": 0.03, "below_conduction_band_eV": 0.97, "kind": "shallow acceptor"}], "formation_energy_with_fermi_level_at_valence_band_top_eV": {"0": 0.83, "-1": 0.86}, "formation_energy_with_fermi_level_in_mid_gap_eV": 0.36, "growth_for_these_energies": {"favours_the_defect": "most", "chemical_potentials_from_elements_at_0_K_eV": {"Mg": -1.26, "Ga": -0.82}, "in_equilibrium_with": ["the phases into which the crystal would decompose, in its place", "solid InAs from the Materials Project", "solid Mg₃As₂ from the Materials Project", "solid MgAs₄ from the Materials Project"]}}, "ground_state": {"method": "r²SCAN+rVV10", "program": "our DFT code", "energy_above_hull_meV_per_atom": 20, "magnetic_order": "none"}, "notes_on_the_results": {"notes": ["Aligned by the mean electrostatic potential, HSE06's valence-band top lies 0.15 eV below r²SCAN+rVV10's, and its conduction-band bottom 0.24 eV above r²SCAN+rVV10's, whose gap is 0.61 eV with the supercell's settings. Unless it is said below, a deep level stays put while those edges move, so its depth changes by that edge's shift.", "The level (0/−1) is shallow: no deeper state of its hole was found by a search that began in PBEsol, and a hydrogen-like model with a calculated band mass of 0.43 free-electron masses binds it by roughly 0.029 eV.", "At a charge of −1, it has 4 As at 2.55 Å, where Ga had 4 As at 2.46 Å.", "These energies put the crystal 20 meV per atom above its competing phases of other formulas, which is within the functional's error, so it is taken as level with them, which narrows the chemical potentials' range or fixes them.", "With the Fermi level less than 0.13 eV below the conduction-band bottom its energy is below zero, so it would form until it had pushed the Fermi level back.", "The remaining notes are on the crystal's structure and ground state.", "At its size, the gap in r²SCAN+rVV10 is typically 20 to 40% too narrow, by our tests, and can be under half the real one."]}, "run_times": {"this_property": ["Our DFT code, r²SCAN single point, 2 runs (8 atoms): 5 s (54 k-points) and 7 s (256 k-points) on 4 vCPUs (AMD EPYC).", "Our DFT code, r²SCAN single point with band energies, 3 runs (8 atoms): from 5 s (128 k-points, bands at 2 k-points) to 11 s (128 k-points, bands at 48 k-points) on 4 vCPUs (AMD EPYC), summing to 21 s.", "Our DFT code, HSE06 single point with band energies (8 atoms, 5×5×5 k-mesh, bands at 1 k-point): 36 s on 16 vCPUs (AMD EPYC).", "Our DFT code, r²SCAN DFPT Γ-point phonons, permittivity and Born charges with their ground state (8 atoms, 256 k-points, 256-point k-mesh for the density and further k-points of its own for the field's response): 33 s on 16 vCPUs (AMD EPYC).", "pydefect, finite-size charge corrections, 5 runs: 2 to 3 s each on 4 vCPUs, summing to 11 s.", "Its runs, timed or not, include those on the perfect crystal, and any on an element, but not those behind its hull of competing phases."]}}